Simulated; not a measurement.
{"formula": "Ba4GeBi", "space_group": "C2/c", "property": "Bader charges", "method": {"name": "r²SCAN, with Bader's analysis of the density", "program": "our DFT code", "known_error": "In our tests on over 100 crystals, our DFT code's and VASP's mean charges of an element differed by 0.01 e in the median, and by about 0.3 e at most, in perchlorates, where our DFT code's match a calculation with all the electrons."}, "notes": ["Sites are numbered by element in the order of the structure's list, and are given only where an element's atoms differ by 0.05 e or more.", "A Bader charge is not an oxidation state: in a salt it's usually smaller, and in an alloy it also counts how the atoms share the space.", "Our own script averages the atoms' charges, and gives any maximum of the density on a bond between two like atoms of a non-metal or metalloid to those atoms.", "Electrons between the atoms, as in an electride, count as an atom's unless the density has a maximum there.", "The values leave out spin–orbit coupling."], "caution": "The crystal's structure or ground state is in some doubt; see the notes after the results.", "values": {"mean_charges_e": {"Ba": 0.98, "Ge": -1.95, "Bi": -1.96}, "charges_of_unlike_sites_e": {"Ba1": 0.95, "Ba2": 1.01}, "mean_basin_volumes_Å3": {"Ba": 40.4, "Ge": 45.1, "Bi": 66.5}}, "structure": {"cell": {"a": 10.776, "b": 15.216, "c": 7.972, "beta": 123.26}, "sites": [["Ba", "8f", 0.1134, 0.1708, 0.0835], ["Ba", "8f", 0.212, 0.4399, 0.2851], ["Ge", "4e", 0, 0.999, 0.25], ["Bi", "4e", 0, 0.6356, 0.25]], "relaxed_in": "r²SCAN", "starting_structure": "a calculated one from the Alexandria database"}, "ground_state": {"method": "r²SCAN", "program": "our DFT code", "energy_above_hull_meV_per_atom": 70, "magnetic_order": "ferromagnetic"}, "notes_on_the_results": {"notes": ["The remaining notes are on the crystal's structure and ground state.", "DFT often gives a metal weak moments that the real one lacks, so this one's may not be real."]}, "run_times": {"this_property": ["Our DFT code, r²SCAN single point with Bader charges (12 atoms, 168 k-points, spin-polarised): 89 s on 16 vCPUs (AMD EPYC)."]}}